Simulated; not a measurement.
{"formula": "LiYMg2S4", "space_group": "P2/m", "property": "relaxed structure and formation energy", "method": {"name": "r²SCAN", "program": "dft", "known_error": "On compounds other than oxides and halides in our tests, it missed measured formation enthalpies by 0.06 eV per atom and volumes by 1.6% on average. Its competing phases and elements may have used any of our builds. Put on one zero, their energies agreed within 0.13 meV per atom in nine of ten, but about one magnetic run in fifty ended in another state."}, "notes": ["A learned potential took the relaxation's first steps, and DFT finished it. No distortion of lower symmetry was looked for, except any that an order of spins or orbitals brings, so the crystal may be unstable against one.", "The hull is built from a list of measured and predicted phases of these elements, in the same method. Most of those were relaxed by a learned potential and then loosely by DFT, which in a few left the potential's cell as it was.", "In our tests the cohesive energies of 22 transition metals missed by 0.4 eV per atom on average, and a compound carries its elements' errors in proportion.", "A label such as Mg1 counts that element's sites, in the structure's order.", "Our list of phases has no other structure of this formula, so none was compared.", "The gap in r²SCAN is typically 20 to 30% too narrow, by our tests."], "values": {"formation_energy_eV_per_atom": -1.873, "energy_above_hull_meV_per_atom": 26, "cohesive_energy_eV_per_atom": 4.49, "band_gap_eV": 2.17, "gap_is_direct": true, "least_direct_gap_eV": 2.17, "density_g_per_cm3": 2.99, "volume_Å3_per_atom": 18.92, "magnetic_order": "none", "dimensions_of_bonding": 3, "is_polar": false, "nearest_neighbours_Å": {"Mg–S": 2.56, "Li–S": 2.62, "Y–S": 2.69}, "neighbours": {"Li": "6 S (2 at 2.62 and 4 at 2.74 Å) [LiS₆ octahedron]", "Y": "6 S (2 at 2.69 and 4 at 2.72 Å) [YS₆ octahedron]", "Mg1": "6 S (2 at 2.56 and 4 at 2.65 Å) [MgS₆ octahedron]", "Mg2": "6 S at 2.63 Å [MgS₆ octahedron]", "S1": "1 Li at 2.62 Å, 3 Mg (1 at 2.63 and 2 at 2.65 Å) and 2 Y at 2.72 Å", "S2": "3 Mg (1 at 2.56 and 2 at 2.63 Å), 1 Y at 2.69 Å and 2 Li at 2.74 Å"}, "shortest_distances_of_other_pairs_Å": {"Li–Y": 3.74, "Mg–Mg": 3.74, "Li–Mg": 3.77, "Y–Mg": 3.77, "Li–Li": 3.81, "Y–Y": 3.81}, "lowest_mixture_of_other_formulas": [{"formula": "MgS", "space_group": "Fm-3m", "share_of_atoms": 0.5, "formation_energy_eV_per_atom": -1.677, "structure_is_from": "the Materials Project"}, {"formula": "LiYS2", "space_group": "R-3m", "share_of_atoms": 0.5, "formation_energy_eV_per_atom": -2.123, "structure_is_from": "the Materials Project"}], "energy_above_that_mixture_meV_per_atom": 26}, "structure": {"cell": {"a": 6.446, "b": 3.806, "c": 6.502, "beta": 108.39}, "sites": [["Li", "1a", 0, 0, 0], ["Y", "1e", 0.5, 0.5, 0], ["Mg", "1f", 0, 0.5, 0.5], ["Mg", "1g", 0.5, 0, 0.5], ["S", "2m", 0.2424, 0, 0.7431], ["S", "2n", 0.2543, 0.5, 0.2662]], "relaxed_in": "r²SCAN", "before_relaxation": {"source": "a calculated one from the Alexandria database", "space_group": "P2/m", "cell": {"a": 6.467, "b": 3.825, "c": 6.52, "beta": 108.46}, "sites": [["Li", "1a", 0, 0, 0], ["Y", "1e", 0.5, 0.5, 0], ["Mg", "1f", 0, 0.5, 0.5], ["Mg", "1g", 0.5, 0, 0.5], ["S", "2m", 0.2419, 0, 0.7436], ["S", "2n", 0.2539, 0.5, 0.266]]}}, "notes_on_the_results": {"notes": ["Through its 6 S, Li shares edges with 2 Li, 4 Y and 6 Mg, and corners with 6 Mg. Through its 6 S, Y shares edges with 4 Li, 2 Y and 6 Mg, and corners with 6 Mg. Through its 6 S, Mg1 shares edges with 4 Li, 2 Y and 6 Mg, and corners with 6 Y. Through its 6 S, Mg2 shares edges with 2 Li, 4 Y and 6 Mg, and corners with 6 Li.", "The formation energy is relative to bcc Li, hcp Y (ferromagnetic in r²SCAN, unlike the real metal; the moments lower that metal by about 40 meV per Y atom), hcp Mg and orthorhombic S₈.", "No moments survive from a start with parallel spins.", "The band gap is direct, at Γ."]}, "run_times": {"relaxation_and_ground_state": ["The learned potential PET-MAD, first guess at the structure, which DFT may not use (8 atoms): 8 s on 4 vCPUs (AMD EPYC).", "r²SCAN single point, 2 runs (8 atoms): 8 s (54 k-points, spin-polarised) and 11 s (250 k-points) on 4 vCPUs (Intel Xeon).", "r²SCAN relaxation (8 atoms, 54 k-points, 4 steps): 8 s on 4 vCPUs (Intel Xeon).", "r²SCAN single point with band energies, 2 runs (8 atoms, 54 k-points): 5 s (bands at 5 k-points) and 16 s (bands at 136 k-points) on 4 vCPUs (Intel Xeon).", "Together these used 3.7 vCPU-minutes."]}}